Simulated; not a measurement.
{"formula": "Zr3C2", "space_group": "R-3m", "property": "optical response and colour of a metal", "method": {"name": "r²SCAN", "program": "dft", "known_error": "In our tests on 21 metals, its reflectance near 633 nm missed the measured one by 4 percentage points in the median, but by 19 to 28 in copper, TiN and AuAl₂, and in an earlier test by 38 in VN."}, "notes": ["The spectrum is that of independent particles, without local fields or spin–orbit coupling. The free electrons' damping isn't calculated, but taken as 0.1 eV. The transitions between bands are smeared by 0.1 eV, and their lifetimes, which would smooth peaks and dips, are left out."], "caution": "Some of these results are doubtful; see the notes after them.", "structure": {"cell": {"a": 3.337, "c": 24.456}, "sites": [["Zr", "3a", 0, 0, 0], ["Zr", "6c", 0, 0, 0.2271], ["C", "6c", 0, 0, 0.391]], "relaxed_in": "r²SCAN", "starting_structure": "a calculated one, made by putting other elements into a structure from the Materials Project or the Crystallography Open Database and relaxing it with the learned potential PET-OMat"}, "values": {"unscreened_plasma_energy_of_free_electrons_eV": null, "reflectance_percent": null, "colour_CIELAB": null}, "ground_state": {"method": "r²SCAN", "program": "dft", "energy_above_hull_meV_per_atom": 33, "magnetic_order": "antiferromagnetic"}, "notes_on_the_results": {"notes": ["The DFT code's run for the spectrum lost most of the crystal's weak moments, so these figures aren't those of its magnetic state. They aren't given as values.", "The free electrons' plasma energy is 3.12 eV (3.4 across c and 2.3 along c). The plasmon is given for light polarised across c, where the crystal conducts best. That polarisation's ε₁ first rises through zero at 0.53 eV, but with an ε₂ of 38 that is too damped to count as a plasmon. The lowest zero that is sharp, or has little loss, is the plasmon at 16.79 eV.", "The transitions between bands give a mean ε₂ of 27 at 0.5 eV, 22 at 1 eV, 16 at 2 eV, 13 at 3 eV and 9.1 at 5 eV. Up to 8 eV, it has a local peak of 40 at 0.7 eV. For light polarised across c, their ε₂ is already over 1 at 0.3 eV, the lowest energy that is looked at, so no onset is given. A clear window, in which it stays under 1 just above the plasmon, is looked for only where the plasmon lies under 5 eV.", "At 633 nm (1.96 eV) the mean ε is 6.7 + 16i, which carries no surface plasmon at this wavelength, so that the quality −ε₁/ε₂ counts as 0, and a flat surface reflects 45%, as a mean over polarisations. By axis, ε is 6.5 + 13i across c and 7.2 + 22i along c. By axis it reflects 41% across c and 51% along c, a contrast of 10 points.", "It reflects 44% at 450 nm, 44% at 550 nm and 44% at 650 nm. In daylight that is a lightness L* of 73, with a* = 0 (red is positive and green negative) and b* = 1 (yellow is positive and blue negative), for a chroma of 1.", "An opaque piece absorbs 52% of sunlight (AM1.5G), and a free film 10 nm thick, with its ε averaged over directions, would pass 29% of daylight.", "A sphere of it in water, far smaller than the wavelength, has a cross-section for absorption, in μm² for each μm³, of 14 from 400 to 700 nm and 6.7 from 700 to 1350 nm, as means over photon energy. It has no strong, clear peak between 0.5 and 5 eV, but rises to 46 by 5 eV. The sphere's plasmon needs ε₁ near −3.5 and a small ε₂.", "From 800 to 2500 nm the transitions between bands give a mean ε₂ of 24. Within that range their ε₂ is 27 at 0.5 eV, 39 at 0.75 eV, 22 at 1 eV, 16 at 1.25 eV and 16 at 1.5 eV.", "From 3.08 eV to 3.66 eV, ε₁ is negative for one polarisation and positive for another, and that is the widest of several such stretches. But to count as hyperbolic it has to be larger in size than ε₂ in both, and no such range is 0.05 eV wide. Within that stretch it comes nearest at 3.36 eV, where ε is 2.9 + 10i across c and −2.6 + 10i along c.", "The remaining notes are on the crystal's structure and ground state.", "The crystal lies 33 meV per atom above another structure of this formula, one from OQMD in space group Fddd.", "Only some starts reach its moments, and DFT often gives such a metal moments that the real one lacks, so this one's may not be real."]}, "run_times": {"this_property": ["r²SCAN single point with independent-particle optics (5 atoms, 1,250 k-points, 40 empty bands, spin-polarised): 46 min on 4 vCPUs (AMD EPYC)."]}}